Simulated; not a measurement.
{"series": "Fluorite oxides, in a cell of 32 formula units, as a (011) film at +2% strain", "what_changes": "the host", "about": "These values are gathered from the members' own records, and the series may have further members that aren't given here. A pair of members is compared in the methods that have both. The methods disagree on it if two put it in opposite orders, each by more than any stated margin, and it's otherwise too close to tell if one is within that margin. Signs are counted likewise. A percentage is null where the mean size is within the margin. Agreement between methods doesn't show that they're right.", "quantities": [{"quantity": "the monoclinic (P2₁/c) phase's energy over that of the polar phase in the film's named orientation, in meV per formula unit"}, {"quantity": "the tetragonal (P4₂/nmc) phase's energy over that of the polar phase in the film's named orientation, in meV per formula unit"}, {"quantity": "the best-oriented polar phase's energy over that of the polar phase in the film's named orientation, in meV per formula unit"}, {"quantity": "the polar phase's gap, in eV", "methods_and_checks": ["DFT, from structures that the learned potential PET-MAD proposed. Each semilocal functional has its own relaxations, and any other method is a single point on those of r²SCAN+rVV10. A film is a bulk cell, strained from its own composition's stress-free polar phase. The gap counts a defect's level. The nearest checks against measurements follow. The HSE06 gap, against a film of Hf0.5Zr0.5O2: 6% too high on 1 value (mark 10%). This met our marks."], "members": [{"member": "Hf0.5Zr0.5O2", "r²SCAN+rVV10": 4.53, "r²SCAN": 4.56, "PBEsol": 3.99, "LDA": 3.99}, {"member": "HfO2", "r²SCAN+rVV10": 4.94, "r²SCAN": 4.98, "PBEsol": 4.35, "LDA": 4.32}, {"member": "ZrO2", "r²SCAN+rVV10": 4.35, "r²SCAN": 4.39, "PBEsol": 3.82, "LDA": 3.82}], "agreement": {"margin": 0.03, "all methods": {"on_each_member's_sign": {"agree": 3, "disagree": 0}, "on_each_pair's_order": {"agree": 3, "disagree": 0}}, "r²SCAN against r²SCAN+rVV10": {"on_each_member's_sign": {"agree": 3, "disagree": 0}, "on_each_pair's_order": {"agree": 3, "disagree": 0}, "mean_difference": 0.0367, "mean_absolute_difference_as_percent_of_the_mean_size": 0.8, "mean_absolute_difference_in_changes_between_members_as_percent_of_their_mean_size": 1.7}, "PBEsol against r²SCAN+rVV10": {"on_each_member's_sign": {"agree": 3, "disagree": 0}, "on_each_pair's_order": {"agree": 3, "disagree": 0}, "mean_difference": -0.553, "mean_absolute_difference_as_percent_of_the_mean_size": 12.0, "mean_absolute_difference_in_changes_between_members_as_percent_of_their_mean_size": 10.2}, "LDA against r²SCAN+rVV10": {"on_each_member's_sign": {"agree": 3, "disagree": 0}, "on_each_pair's_order": {"agree": 3, "disagree": 0}, "mean_difference": -0.563, "mean_absolute_difference_as_percent_of_the_mean_size": 12.2, "mean_absolute_difference_in_changes_between_members_as_percent_of_their_mean_size": 15.3}}}, {"quantity": "the barrier to uniform reversal by the tetragonal structure, in meV per formula unit"}, {"quantity": "the barrier to uniform reversal across the cation planes, in meV per formula unit"}, {"quantity": "the barrier on the lowest free path found, in meV per formula unit"}, {"quantity": "the polarisation that reverses by the tetragonal structure, in μC/cm²", "methods_and_checks": ["DFT, from structures that the learned potential PET-MAD proposed. Each semilocal functional has its own relaxations, and any other method is a single point on those of r²SCAN+rVV10. A film is a bulk cell, strained from its own composition's stress-free polar phase. The nearest checks against measurements follow, for r²SCAN+rVV10. The polarisation by the tetragonal route, against spontaneous ones inferred from Y-doped HfO2 films: 12% off on 3 values (mark 20%). This met our marks. That polarisation, against √3 times the remanent one of (111) HfO2 films with Ce, Y or Zr: 2.1 times as large on 5 values (mark 20%); the changes are 46% off; 2 of 2 go the right way. This missed our marks. A remanent value counts only the part of a film that is polar and switches."], "members": [{"member": "Hf0.5Zr0.5O2", "r²SCAN+rVV10": 48.1, "r²SCAN": 45.3, "PBEsol": 48.9, "LDA": 52.1}, {"member": "HfO2", "r²SCAN+rVV10": 48.2, "r²SCAN": 45.6, "PBEsol": 48.9, "LDA": 52.1}, {"member": "ZrO2", "r²SCAN+rVV10": 47.7, "r²SCAN": 44.9, "PBEsol": 48.8, "LDA": 51.9}], "agreement": {"margin": 0.3, "all methods": {"on_each_member's_sign": {"agree": 3, "disagree": 0}, "on_each_pair's_order": {"agree": 0, "disagree": 0, "too_close_to_tell": 3}}, "r²SCAN against r²SCAN+rVV10": {"on_each_member's_sign": {"agree": 3, "disagree": 0}, "on_each_pair's_order": {"agree": 2, "disagree": 0, "too_close_to_tell": 1}, "mean_difference": -2.73, "mean_absolute_difference_as_percent_of_the_mean_size": 5.7, "mean_absolute_difference_in_changes_between_members_as_percent_of_their_mean_size": 40.0}, "PBEsol against r²SCAN+rVV10": {"on_each_member's_sign": {"agree": 3, "disagree": 0}, "on_each_pair's_order": {"agree": 0, "disagree": 0, "too_close_to_tell": 3}, "mean_difference": 0.867, "mean_absolute_difference_as_percent_of_the_mean_size": 1.8, "mean_absolute_difference_in_changes_between_members_as_percent_of_their_mean_size": 80.0}, "LDA against r²SCAN+rVV10": {"on_each_member's_sign": {"agree": 3, "disagree": 0}, "on_each_pair's_order": {"agree": 0, "disagree": 0, "too_close_to_tell": 3}, "mean_difference": 4.03, "mean_absolute_difference_as_percent_of_the_mean_size": 8.4, "mean_absolute_difference_in_changes_between_members_as_percent_of_their_mean_size": 60.0}}}, {"quantity": "the polarisation that reverses across the cation planes, in μC/cm²", "methods_and_checks": ["DFT, from structures that the learned potential PET-MAD proposed. Each semilocal functional has its own relaxations, and any other method is a single point on those of r²SCAN+rVV10. A film is a bulk cell, strained from its own composition's stress-free polar phase. The nearest checks against measurements follow, for r²SCAN+rVV10. The polarisation by the tetragonal route, against spontaneous ones inferred from Y-doped HfO2 films: 12% off on 3 values (mark 20%). This met our marks. That polarisation, against √3 times the remanent one of (111) HfO2 films with Ce, Y or Zr: 2.1 times as large on 5 values (mark 20%); the changes are 46% off; 2 of 2 go the right way. This missed our marks. A remanent value counts only the part of a film that is polar and switches."], "members": [{"member": "Hf0.5Zr0.5O2", "r²SCAN+rVV10": 70.6, "r²SCAN": 72.7, "PBEsol": 70.1, "LDA": 68.9}, {"member": "HfO2", "r²SCAN+rVV10": 71.4, "r²SCAN": 73.3, "PBEsol": 70.8, "LDA": 69.7}, {"member": "ZrO2", "r²SCAN+rVV10": 70.0, "r²SCAN": 72.2, "PBEsol": 69.5, "LDA": 68.2}], "agreement": {"margin": 0.3, "all methods": {"on_each_member's_sign": {"agree": 3, "disagree": 0}, "on_each_pair's_order": {"agree": 3, "disagree": 0}}, "r²SCAN against r²SCAN+rVV10": {"on_each_member's_sign": {"agree": 3, "disagree": 0}, "on_each_pair's_order": {"agree": 3, "disagree": 0}, "mean_difference": 2.07, "mean_absolute_difference_as_percent_of_the_mean_size": 2.9, "mean_absolute_difference_in_changes_between_members_as_percent_of_their_mean_size": 21.4}, "PBEsol against r²SCAN+rVV10": {"on_each_member's_sign": {"agree": 3, "disagree": 0}, "on_each_pair's_order": {"agree": 3, "disagree": 0}, "mean_difference": -0.533, "mean_absolute_difference_as_percent_of_the_mean_size": 0.8, "mean_absolute_difference_in_changes_between_members_as_percent_of_their_mean_size": 7.1}, "LDA against r²SCAN+rVV10": {"on_each_member's_sign": {"agree": 3, "disagree": 0}, "on_each_pair's_order": {"agree": 3, "disagree": 0}, "mean_difference": -1.73, "mean_absolute_difference_as_percent_of_the_mean_size": 2.5, "mean_absolute_difference_in_changes_between_members_as_percent_of_their_mean_size": 7.1}}}]}